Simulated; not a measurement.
{"property": "XPS core-level shifts at a defect", "host": "diamond", "formula": "C", "space_group": "Fd-3m", "defect": "B on a site of C next to O on a site of C", "symbol": "B_C–O_C(+1)", "charge": 1, "series": ["Core-level shifts of B in diamond", "Core-level shifts of O in diamond", "Core-level shifts of the host's atoms around a guest on a site of C next to O on a site of C in diamond"], "method": "Every value is calculated by DFT, and not measured, in the plane-wave PAW program VASP 6.6.1. The cell has 216 sites, on a lattice from r²SCAN in our DFT code, with one mean-value k-point, a cutoff of 410 eV and the PAW files B_GW, C and O. The start is the lowest state of this charge in an earlier search of many sites, shapes and spins, in r²SCAN and HSE06. Its relaxation is in the meta-GGA r²SCAN, as a closed shell. That state's bonds, charges and core levels are used to choose at most three atoms, within 5.5 Å of the defect. On that structure, r²SCAN, the screened hybrid HSE06 and the GGA PBEsol give each one's binding energy as the difference of two total energies (ΔSCF), without and with a whole core hole. Its electron leaves the cell, the valence electrons relax, and the atoms and the other core electrons are held. The hole has no spin, and there is no spin–orbit coupling. Such an energy holds a constant of the PAW file, so only its shift is given, from a reference in the same supercell. Our own code aligns each cell with the perfect one by its far atoms' core levels, and takes out the potential of a charged defect's images, as Kumagai and Oba's point charges (Phys. Rev. B 89, 195205) in the crystal's calculated static permittivity. The warm-ups start from neutral atoms' density, which in a charged cell draws a harmless warning from VASP's mixer (BRMIX).", "definitions": "A positive shift is to a higher binding energy. It's that between two peaks of one sample, with one Fermi level, in the limit of few defects. A defect that moves the Fermi level also moves all the peaks together, which isn't counted. A charged defect's own potential is counted, with no screening by free carriers or by a nearby defect of the other sign. The initial-state part is from the Kohn–Sham core level in the ground state, and the screening part is the rest, which is negative where the electrons screen the hole better than at the reference. The final state is the one that an SCF with a closed shell reached, and there are no satellites, widths or intensities. Few atoms lie beside a dilute defect, so a shift doesn't show that its peak could be seen. A small v is a vacancy.", "lab_check": "This method missed its lab check, whose mark was a mean miss of 25%. On 36 shifts of a host's atom with one or two known bonds changed, r²SCAN's mean miss was 0.63 eV, or 56% of the measured shifts' mean size (59% in HSE06 and 52% in PBEsol). Of the 34 that were measured at 0.3 eV or more, it gave 33 the right sign and 1 almost no shift, but it gave the smaller shift of Si–H in silicon the wrong sign. All are lines of O, C, Si, Ge or As, so no metal's line was checked, and none was measured at a lone defect in a bulk crystal. They are of the same bond at a surface, at an interface or in a film, where its strain, screening and charge differ. Our shift was too large in 13 of the 14 where our defect was charged (mostly O–H), and too small in 15 of the 22 where it was neutral. On 6 shifts between two forms of a guest, mostly in heavily doped or implanted samples, r²SCAN's mean miss was 2.55 eV (89%), with every sign right. Most of that miss is from two shifts in SiO₂ between forms of opposite charge, which it made about 2.5 times too large.", "known_error": "In our tests in r²SCAN, a cell about twice as large moved 35 shifts at 16 charged defects by a mean 0.02 eV (1.5% of their mean size) and at most 0.08, and 12 shifts at 6 neutral ones by a mean 0.04 eV (6%) and at most 0.15, at a deep defect in silicon. A cutoff of 600 eV with harder PAW files for the light elements moved 20 shifts by a mean 0.01 eV (0.7%). Like atoms' core levels in the perfect cells differ by up to 0.04 eV, and mostly by under 0.01, so a shift of under 0.1 eV means little. Searching 61 defects again, with three times the random moves, found a lower state at 7 of their 183 stable charges (4%).", "notes": ["With one k-point, atoms that should be alike beside a deep defect in silicon can differ in their places and shifts, and the most shifted of them is the one given. This host has shown the same error.", "In our test on one pair of gas molecules, the frozen core of this PAW file for B made the B 1s shift 7% larger than all-electron ΔSCF's in PySCF."], "lines": [{"line": "B 1s", "atom": "B1", "which": "the defect's own B", "neighbours_in_r²SCAN": "3 C at 1.55 Å and 1 O at 1.69 Å", "against": "the line of B_C(-1) in the same crystal", "shift_eV": {"r²SCAN": 3.87, "HSE06": 3.99, "PBEsol": 3.8}, "agreement_between_methods": "The three methods agree on the sign. They span 0.19 eV, or 5% of their mean size.", "parts_in_r²SCAN_eV": {"initial_state": 3.68, "screening": 0.19}, "alignment_and_images_included_in_r²SCAN_eV": 1.25, "reference_sites_in_r²SCAN": [{"neighbours": "4 C at 1.58 Å"}]}, {"line": "O 1s", "atom": "O2", "which": "the defect's own O", "neighbours_in_r²SCAN": "3 C at 1.63 Å and 1 B at 1.69 Å", "against": "the line of O_i(0) in the same crystal", "note": "With the hole the far atoms feel only part of the charge that they do of a hole in the perfect crystal (70% in r²SCAN and 66% in PBEsol). So some charge may have fallen towards that hole, or another final state may lie close by, and this shift is less sure.", "shift_eV": {"r²SCAN": 3.77, "HSE06": 3.98, "PBEsol": 3.7}, "agreement_between_methods": "The three methods agree on the sign. They span 0.28 eV, or 7% of their mean size.", "parts_in_r²SCAN_eV": {"initial_state": 5.73, "screening": -1.96}, "alignment_and_images_included_in_r²SCAN_eV": 0.55, "reference_sites_in_r²SCAN": [{"neighbours": "2 C at 1.27 Å"}]}, {"line": "C 1s", "atom": "C6", "which": "the C whose bonds the defect changes most, or one of several such, which is on or near a site of its own, 1.6 Å from the nearest part of the defect", "neighbours_in_r²SCAN": "3 C at 1.51 to 1.52 Å and 1 O at 1.63 Å", "against": "the line of C in the perfect crystal", "note": "With the hole the far atoms feel only part of the charge that they do of a hole in the perfect crystal (51% in r²SCAN). So some charge may have fallen towards that hole, or another final state may lie close by, and this shift is less sure.", "shift_eV": {"r²SCAN": 2.72, "HSE06": 3.08}, "no_value": {"PBEsol": "With the core hole, the far atoms feel about half of the usual charge or less, by a rough test of ours. So unless a filled defect level is only polarised, the valence band may have given the defect much of an electron, leaving a hole spread over the cell, whose energy this cell can't give."}, "agreement_between_methods": "The two methods agree on the sign. They span 0.36 eV, or 12% of their mean size.", "parts_in_r²SCAN_eV": {"initial_state": 3.03, "screening": -0.31}, "alignment_and_images_included_in_r²SCAN_eV": 0.59, "reference_sites_in_r²SCAN": [{"neighbours": "4 C at 1.54 Å"}]}], "structure_in_r²SCAN": {"shape": "One B lies on a 4-fold site of C, with 3 C at 1.55 Å and 1 O at 1.69 Å. One O lies on a 4-fold site of C, with 3 C at 1.63 Å and 1 B at 1.69 Å. Those two atoms are 1.69 Å apart.", "largest_force_eV_per_Å": 0.03, "triplet_above_the_closed_shell_at_this_structure_and_k_point_eV": 2.39, "nearest_and_most_shifted_atoms": {"columns": "atom, x, y and z (Å from the defect's middle), and initial-state shift (eV; B 1s, C 1s and O 1s) from its own site in the perfect crystal, or for one of the defect's own atoms from its reference", "rows": ["B1 0.488 -0.488 0.488 +3.68", "O2 -0.488 0.488 -0.487 +5.73", "C3 1.340 0.491 1.340 -0.50", "C4 -0.491 -1.340 1.340 -0.49", "C5 1.340 -1.340 -0.492 -0.49", "C6 0.486 1.411 -1.411 +3.03", "C7 -1.410 -0.486 -1.411 +3.03", "C8 -1.412 1.412 0.487 +3.02", "C9 2.217 -2.217 0.425 +0.41", "C10 2.217 -0.425 2.217 +0.40", "C11 0.425 -2.217 2.217 +0.40", "C12 -0.463 2.245 -2.246 +1.19", "C13 -2.246 2.246 -0.463 +1.19", "C14 -2.245 0.463 -2.246 +1.19", "C15 -0.450 2.240 1.324 +1.11", "C16 -2.241 0.450 1.324 +1.11", "C17 1.324 0.450 -2.241 +1.11"]}, "references": {"B_C(-1)": "One B lies on a 4-fold site of C, with 4 C at 1.58 Å.", "O_i(0)": "One O lies 0.88 Å from a 4-fold site of C, with 2 C at 1.27 Å. Of the host's other atoms, these have drawn apart: C–C from 1.54 to 2.38 Å."}, "primitive_cell_Å": ["0.0000 1.7799 -1.7799", "-1.7799 -1.7799 0.0000", "0.0000 1.7799 1.7799"], "supercell_matrix": [[-3, 0, 3], [-3, 0, -3], [-3, -6, -3]], "nearest_image_Å": 10.7}, "run_times": ["r²SCAN relaxation in VASP, with core levels and a triplet's single point, 3 runs (216 to 217 atoms): 262 to 361 s each on 16 vCPUs (AMD EPYC, Intel Xeon).", "r²SCAN relaxation of the perfect cell in VASP, with core levels and Bader charges (216 atoms): 156 s on 16 vCPUs (AMD EPYC).", "r²SCAN single point in VASP, and its Bader charges in critic2 (216 atoms): 141 s on 16 vCPUs (AMD EPYC).", "r²SCAN single points without a core hole and with each, in VASP, from a semilocal warm-up, 4 runs (216 to 217 atoms): 139 to 315 s each on 16 vCPUs (AMD EPYC, Intel Xeon).", "HSE06 single point without a core hole, in VASP, from a semilocal warm-up, 4 runs (216 to 217 atoms): 282 to 385 s each on 16 vCPUs (AMD EPYC).", "HSE06 single point with a core hole, in VASP, from a semilocal warm-up, 6 runs (216 to 217 atoms): 296 to 434 s each on 16 vCPUs (AMD EPYC, Intel Xeon).", "PBEsol single points without a core hole and with each, in VASP, from a semilocal warm-up, 4 runs (216 to 217 atoms): 114 to 220 s each on 16 vCPUs (AMD EPYC, Intel Xeon).", "PBEsol single point without a core hole, in VASP, from a semilocal warm-up (216 atoms): 80 s on 16 vCPUs (AMD EPYC)."]}